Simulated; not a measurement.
{"formula": "HfZrMoCu", "space_group": "F-43m", "property": "orbital make-up of the electronic states", "method": {"name": "r²SCAN, with Löwdin's projections of the states", "program": "our DFT code", "known_error": "In our tests on 61 crystals, our DFT code and VASP agreed within 0.05 eV on a centre and 1 point on a share nine times in ten, but another choice of orbitals often changes a share by 10 to 60% of itself, and typically moves a centre by 0.1 eV, or by 0.3 for an early metal's d and 0.7 for a metal's p."}, "notes": ["Our DFT code projects the states on free atoms' orbitals, made orthogonal by Löwdin's method, and our own script averages over energy, so counts and shares are approximate.", "A shell's centre is the mean energy of the middle 80% of its filled states, over all its element's atoms, and its marks are the means around their 10% and 90% points. Its count includes its share of the bonds, so a formally empty shell has one too.", "Energies are from the Fermi level, and states are counted down to −12 eV, or −17 for Hf 5d, Zr 4d and Mo 4d. A shell may have gaps between its marks, so its centre is a mean and needn't be a level. Weight in a distant band can pull a mark far out, and the centre too.", "Densities of states are of both spins, and are converged to about 5%, except beside narrow peaks and in dips. Those at the Fermi level are averaged over about 0.1 eV, so beside a steep edge they take in its tail.", "The rest of the states lies in shells that aren't named, such as most elements' outer s, or in no orbital, as between the atoms. Most metals' empty p shells aren't projected on, so their neighbours' counts and shares take in part of that weight.", "These states are calculated without spin–orbit coupling, which would split Hf 5d."], "values": {"filled_shells": {"Hf 5d": {"electrons_per_atom": 3.0, "centre_eV": -2.05, "lower_mark_eV": -4.1, "upper_mark_eV": -0.6}, "Zr 4d": {"electrons_per_atom": 3.1, "centre_eV": -2.08, "lower_mark_eV": -4.2, "upper_mark_eV": -0.6}, "Mo 4d": {"electrons_per_atom": 5.6, "centre_eV": -1.57, "lower_mark_eV": -3.6, "upper_mark_eV": -0.7}, "Cu 3d": {"electrons_per_atom": 9.6, "centre_eV": -3.5, "lower_mark_eV": -3.9, "upper_mark_eV": -2.3}}, "states_at_the_fermi_level_per_eV_per_atom": 0.66, "mean_states_per_eV_per_atom_in_ranges_from_the_fermi_level": {"−1.5 to 0 eV": 1.23, "−0.3 to 0 eV": 0.5, "0 to 0.3 eV": 0.88, "0 to 1.5 eV": 0.58}, "shares_at_the_fermi_level_percent": {"Zr 4d": 28, "Hf 5d": 25, "Mo 4d": 22, "Cu 3d": 6, "the rest": 19}, "states_at_the_fermi_level_per_eV_per_atom_of_its_element": {"Hf 5d": 0.66, "Zr 4d": 0.74, "Mo 4d": 0.58, "Cu 3d": 0.16}}, "structure": {"cell": {"a": 6.563}, "sites": [["Hf", "4a", 0, 0, 0], ["Zr", "4b", 0.5, 0.5, 0.5], ["Mo", "4c", 0.25, 0.25, 0.25], ["Cu", "4d", 0.75, 0.75, 0.75]], "relaxed_in": "r²SCAN", "starting_structure": "a calculated one from the Alexandria database"}, "ground_state": {"method": "r²SCAN", "program": "our DFT code", "energy_above_hull_meV_per_atom": 82, "magnetic_order": "none"}, "notes_on_the_results": {"notes": ["Within 1.5 eV of the Fermi level the density of states, per eV and atom and averaged over about 0.1 eV, is highest (2.91) at −1.30 eV. It stays above half of that from −1.53 to −1.07 eV, which reaches beyond those 1.5 eV. Within 1.5 eV of the Fermi level it is lowest (0.11) at +1.25 eV."]}, "run_times": {"this_property": ["Our DFT code, r²SCAN single point with density of states (4 atoms, 9×9×9 k-mesh, 17×17×17 k-mesh for the density of states): 25 s on 4 vCPUs (AMD EPYC)."]}}